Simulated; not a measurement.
{"formula": "CaRh2GaP", "space_group": "I4mm", "property": "optical response and colour of a metal", "method": {"name": "r²SCAN", "program": "dft", "known_error": "In our tests on 21 metals, its reflectance near 633 nm missed the measured one by 4 percentage points in the median, but by 19 to 28 in copper, TiN and AuAl₂, and in an earlier test by 38 in VN."}, "notes": ["The spectrum is that of independent particles, without local fields or spin–orbit coupling. The free electrons' damping isn't calculated, but taken as 0.1 eV. The transitions between bands are smeared by 0.1 eV, and their lifetimes, which would smooth peaks and dips, are left out.", "A reflectance is a flat surface's at normal incidence, and the colour is that of its mirror reflection in daylight. They and ε are means over polarisations. The film is free-standing and has that mean ε, and the sunlight is AM1.5G. The sphere is far smaller than the wavelength, and a value for a range is a mean over photon energy. The dip is the lowest clear local minimum from 390 to 750 nm, and its place is only rough.", "The lowest plasmon is taken as the first energy at which ε₁ rises through zero with an ε₂ under 2, or under 5 if that zero is sharp. The strongest peak of energy loss can lie far higher. Over 8 eV ε₁ often grazes zero, so the plasmon can be many eV wide, and another zero could have counted. Its energy hasn't been tested against measurement."], "structure": {"cell": {"a": 4.07, "c": 10.199}, "sites": [["Ca", "2a", 0, 0, 0], ["Rh", "4b", 0, 0.5, 0.2371], ["Ga", "2a", 0, 0, 0.3762], ["P", "2a", 0, 0, 0.6278]], "relaxed_in": "r²SCAN", "starting_structure": "a calculated one from the Open Quantum Materials Database"}, "values": {"unscreened_plasma_energy_of_free_electrons_eV": 4.22, "least_unscreened_plasma_energy_over_polarisations_eV": 3.8, "polarisation_of_plasmon_and_onset": "along c", "lowest_plasmon_eV": 14.45, "interband_onset_eV": null, "reflectance_percent": {"450 nm": 42, "550 nm": 46, "633 nm": 52, "650 nm": 52}, "permittivity_at_633_nm": {"ε1": 0.92, "ε2": 20}, "dip_in_reflectance": {"wavelength_nm": 430, "reflectance_percent": 40}, "interband_ε2": {"0.5 eV": 20, "0.75 eV": 31, "1 eV": 19, "1.25 eV": 16, "1.5 eV": 15, "2 eV": 19, "3 eV": 11, "5 eV": 5.2}, "colour_CIELAB": {"L*": 74, "a*": 6, "b*": 6, "C*": 8}, "sunlight_absorbed_by_an_opaque_piece_percent": 48, "daylight_through_a_10_nm_film_percent": 31, "width_of_hyperbolic_range_eV": 0.0, "absorption_of_a_small_sphere_in_water_um2_per_um3": {"400 to 700 nm": 17, "700 to 1350 nm": 6.7}, "mean_interband_ε2_from_800_to_2500_nm": 21}, "ground_state": {"method": "r²SCAN", "program": "dft", "energy_above_hull_meV_per_atom": 0, "magnetic_order": "none"}, "notes_on_the_results": {"notes": ["The free electrons' plasma energy is 4.22 eV (3.8 across c and 4.9 along c). The plasmon is given for light polarised along c, where the crystal conducts best. That polarisation's ε₁ first rises through zero at 2.20 eV, but with an ε₂ of 6.0 that is too damped to count as a plasmon. The lowest zero that is sharp, or has little loss, is the plasmon at 14.45 eV.", "Up to 8 eV, the mean ε₂ of the transitions between bands has local peaks of 32 at 0.7 eV, 20 at 1.8 eV and 6.4 at 6.2 eV. For light polarised along c, the ε₂ of the transitions between bands is already over 1 at 0.3 eV, the lowest energy that is looked at, so no onset is given. A clear window, in which it stays under 1 just above the plasmon, is looked for only where the plasmon lies under 5 eV.", "At 633 nm, by axis, ε is 2.1 + 26i across c and −1.5 + 8.5i along c. Depending on the polarisation, it reflects 56% across c and 44% along c, a contrast of 13 points by the unrounded values.", "Between 0.5 and 5 eV, a small sphere of it in water absorbs with its most prominent peak at 4.56 eV, where its cross-section for each volume is 71 μm² per μm³ and ε is −1.3 + 5.1i for the polarisation that absorbs most. The sphere's plasmon needs ε₁ near −3.5 and a small ε₂.", "From 6.24 eV to 7.54 eV, ε₁ is negative for one polarisation and positive for another, and that is the widest of several such stretches. But to count as hyperbolic it has to be larger in size than ε₂ in both, and no such range is 0.05 eV wide. Within that stretch it comes nearest at 6.52 eV, where ε is 1.1 + 4.9i across c and −1.1 + 6.8i along c."]}, "run_times": {"this_property": ["r²SCAN single point with independent-particle optics (5 atoms, 864 k-points, 41 empty bands, k·p interpolation between the k-points): 6.6 min on 4 vCPUs (AMD EPYC)."]}}